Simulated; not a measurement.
{"series": "insertion in a surface bond, as the crystal changes (reaction: SiHSiH₃(g) + H* → SiH₂(SiH₃)*; face: (111); cover of the other sites: H)", "what_changes": "the crystal", "about": "These values are gathered from the members' own records, and the series may have further members that aren't given here. A pair of members is compared in the methods that have both. The methods disagree on it if two put it in opposite orders, each by more than any stated margin, and it's otherwise too close to tell if one is within that margin. Signs are counted likewise. A percentage is null where the mean size is within the margin. Agreement between methods doesn't show that they're right.", "quantities": [{"quantity": "the largest rise on the whole way from the reactants to the products, any desorption included, in eV", "methods_and_checks": ["Plane-wave PAW DFT on slabs in the DFT code, with no zero-point terms. A learned potential proposed the structures, r²SCAN+rVV10 converged them, and any other method is a single point on those. This sort of step hasn't been checked against measurements. Where 17 of our saddles' energies from the gas were set against experiments, mostly for small molecules on silicon and metals, r²SCAN+rVV10 was off by 0.38 eV on average (70% of their mean size), and too low in 16. On the same structures the error was 0.30 eV (55%) in rev-vdW-DF2, 0.28 eV (51%) in RPBE. RPBE has no dispersion term, so can put a state that dispersion binds, as it does a large adsorbed molecule, far too high. The methods' agreement is therefore also counted without it. A value “on a cluster” is a hybrid's on the slab, corrected to the named method on a cluster that is cut from it, and so isn't independent of that hybrid's."], "members": [{"member": "Ge, at a surface Ge atom", "note": "No saddle was found. Its own record lists a doubt.", "r²SCAN+rVV10": 0.0}, {"member": "Si, at a surface Si atom", "note": "No saddle was found. Its own record lists a doubt.", "r²SCAN+rVV10": 0.0}]}, {"quantity": "the reaction energy, in eV", "methods_and_checks": ["Plane-wave PAW DFT on slabs in the DFT code, with no zero-point terms. A learned potential proposed the structures, r²SCAN+rVV10 converged them, and any other method is a single point on those. This sort of step hasn't been checked against measurements. Where 17 of our saddles' energies from the gas were set against experiments, mostly for small molecules on silicon and metals, r²SCAN+rVV10 was off by 0.38 eV on average (70% of their mean size), and too low in 16. On the same structures the error was 0.30 eV (55%) in rev-vdW-DF2, 0.28 eV (51%) in RPBE. RPBE has no dispersion term, so can put a state that dispersion binds, as it does a large adsorbed molecule, far too high. The methods' agreement is therefore also counted without it. A value “on a cluster” is a hybrid's on the slab, corrected to the named method on a cluster that is cut from it, and so isn't independent of that hybrid's."], "members": [{"member": "Ge, at a surface Ge atom", "note": "Its own record lists a doubt.", "r²SCAN+rVV10": -3.14, "CCSD(T) on a cluster": -3.02, "HSE06-D3(BJ)": -3.29, "rev-vdW-DF2": -2.92, "RPBE": -2.43, "ωB97M-V": -2.94}, {"member": "Si, at a surface Si atom", "note": "Its own record lists a doubt.", "r²SCAN+rVV10": -3.01, "CCSD(T) on a cluster": -2.88, "HSE06-D3(BJ)": -3.17, "rev-vdW-DF2": -2.81, "RPBE": -2.28, "ωB97M-V": -2.8}], "agreement": {"margin": 0.03, "all methods but CCSD(T) on a cluster and RPBE": {"on_each_member's_sign": {"agree": 2, "disagree": 0}, "on_each_pair's_order": {"agree": 1, "disagree": 0}}, "all methods": {"on_each_member's_sign": {"agree": 2, "disagree": 0}, "on_each_pair's_order": {"agree": 1, "disagree": 0}}, "HSE06-D3(BJ) against r²SCAN+rVV10": {"on_each_member's_sign": {"agree": 2, "disagree": 0}, "on_each_pair's_order": {"agree": 1, "disagree": 0}, "mean_difference": -0.155, "mean_absolute_difference_as_percent_of_the_mean_size": 5.0, "mean_absolute_difference_in_changes_between_members_as_percent_of_their_mean_size": 7.7}, "rev-vdW-DF2 against r²SCAN+rVV10": {"on_each_member's_sign": {"agree": 2, "disagree": 0}, "on_each_pair's_order": {"agree": 1, "disagree": 0}, "mean_difference": 0.21, "mean_absolute_difference_as_percent_of_the_mean_size": 6.8, "mean_absolute_difference_in_changes_between_members_as_percent_of_their_mean_size": 15.4}, "ωB97M-V against r²SCAN+rVV10": {"on_each_member's_sign": {"agree": 2, "disagree": 0}, "on_each_pair's_order": {"agree": 1, "disagree": 0}, "mean_difference": 0.205, "mean_absolute_difference_as_percent_of_the_mean_size": 6.7, "mean_absolute_difference_in_changes_between_members_as_percent_of_their_mean_size": 7.7}, "CCSD(T) on a cluster against r²SCAN+rVV10": {"on_each_member's_sign": {"agree": 2, "disagree": 0}, "on_each_pair's_order": {"agree": 1, "disagree": 0}, "mean_difference": 0.125, "mean_absolute_difference_as_percent_of_the_mean_size": 4.1, "mean_absolute_difference_in_changes_between_members_as_percent_of_their_mean_size": 7.7}, "RPBE against r²SCAN+rVV10": {"on_each_member's_sign": {"agree": 2, "disagree": 0}, "on_each_pair's_order": {"agree": 1, "disagree": 0}, "mean_difference": 0.72, "mean_absolute_difference_as_percent_of_the_mean_size": 23.4, "mean_absolute_difference_in_changes_between_members_as_percent_of_their_mean_size": 15.4}}}]}